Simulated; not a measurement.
{"formula": "Sr4Rh2Ag", "space_group": "Cm", "property": "electric field gradients and quadrupole couplings", "method": {"name": "r²SCAN", "program": "dft", "known_error": "In our tests on 74 crystals, none a known magnet or with a U, 83 quadrupole couplings lay typically 10% from the measured ones, but small ones can be far off, and in four salts with nearly degenerate d orbitals Fe's Mössbauer splittings were mostly 1.6 to 3 times too large."}, "notes": ["The gradients are for atoms at rest. Vzz is the tensor's principal value of largest size. A coupling is the size of eQVzz/h, for the isotope's tabulated quadrupole moment Q (Stone, IAEA, INDC(NDS)-0833, 2021). A site's number counts its element's sites in the structure's order.", "The gradients are those of the magnetic state, whose order, uneven filling of the orbitals or slight distortion can give a site a gradient or an asymmetry that the structure's symmetry forbids. Where it makes a site's atoms differ, the largest is given. An NQR line leaves out the hyperfine field of that order, which would split it."], "caution": "Some of these results are doubtful; see the notes after them.", "values": {"sites": {"Sr1": {"Vzz_1e21_V_per_m2": -3.12, "asymmetry": 0.52, "Vzz_axis": "towards a neighbouring Ag", "isotope": "87Sr", "quadrupole_coupling_size_MHz": 23.0, "highest_NQR_line_MHz": 3.74}, "Sr2": {"Vzz_1e21_V_per_m2": -3.05, "asymmetry": 0.04, "Vzz_axis": "towards a neighbouring Ag", "isotope": "87Sr", "quadrupole_coupling_size_MHz": 22.5, "highest_NQR_line_MHz": 3.75}, "Sr3": {"Vzz_1e21_V_per_m2": 2.3, "asymmetry": 0.49, "Vzz_axis": "along b", "isotope": "87Sr", "quadrupole_coupling_size_MHz": 16.9, "highest_NQR_line_MHz": 2.77}, "Sr4": {"Vzz_1e21_V_per_m2": -2.16, "asymmetry": 0.26, "Vzz_axis": "towards a neighbouring Rh", "isotope": "87Sr", "quadrupole_coupling_size_MHz": 16.0, "highest_NQR_line_MHz": 2.64}, "Sr5": {"Vzz_1e21_V_per_m2": 3.38, "asymmetry": 0.88, "Vzz_axis": "at 89° to its shortest bond (to Rh)", "isotope": "87Sr", "quadrupole_coupling_size_MHz": 24.9, "highest_NQR_line_MHz": 3.88}, "Sr6": {"Vzz_1e21_V_per_m2": 6.17, "asymmetry": 0.77, "Vzz_axis": "at 75° to its shortest bond (to Rh)", "isotope": "87Sr", "quadrupole_coupling_size_MHz": 45.5, "highest_NQR_line_MHz": 7.21}, "Rh1": {"Vzz_1e21_V_per_m2": 2.42, "asymmetry": 0.32}, "Rh2": {"Vzz_1e21_V_per_m2": 4.73, "asymmetry": 0.66}, "Rh3": {"Vzz_1e21_V_per_m2": 5.8, "asymmetry": 0.41}, "Ag1": {"Vzz_1e21_V_per_m2": -9.66, "asymmetry": 0.54}, "Ag2": {"Vzz_1e21_V_per_m2": -3.47, "asymmetry": 0.72}}}, "structure": {"cell": {"a": 12.179, "b": 9.063, "c": 8.558, "beta": 109.16}, "sites": [["Sr", "2a", 0, 0, 0], ["Sr", "2a", 0.0107, 0, 0.5169], ["Sr", "2a", 0.4859, 0, 0.0104], ["Sr", "2a", 0.5055, 0, 0.5057], ["Sr", "4b", 0.215, 0.2362, 0.8654], ["Sr", "4b", 0.2426, 0.2254, 0.3641], ["Rh", "2a", 0.2701, 0, 0.1339], ["Rh", "2a", 0.3262, 0, 0.6672], ["Rh", "4b", 0.4183, 0.2516, 0.712], ["Ag", "2a", 0.7923, 0, 0.6435], ["Ag", "2a", 0.786, 0, 0.1526]], "relaxed_in": "r²SCAN", "starting_structure": "a calculated one from the Alexandria database"}, "ground_state": {"method": "r²SCAN", "program": "dft", "energy_above_hull_meV_per_atom": 59, "magnetic_order": "ferromagnetic", "kind_of_order_is_decided_in_this_method": false}, "notes_on_the_results": {"notes": ["At Rh1, Rh2, Rh3, Ag1 and Ag2, a coarser mesh of k-points may change the gradient by up to a quarter, or by 0.04 × 10²¹ V/m² where it is small.", "Where the asymmetry is near 1, Vzz's sign and axis say little.", "The remaining notes are on the crystal's structure and ground state.", "The magnetic order is undecided, since the lowest states are too close to rank with confidence. DFT often gives a metal weak moments that the real one lacks, so this one's may not be real."]}, "run_times": {"this_property": ["r²SCAN single point with electric field gradients, 2 runs (14 atoms, spin-polarised): 95 s (192 k-points) and 8.6 min (432 k-points) on 16 vCPUs."]}}